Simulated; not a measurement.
{"material": "amorphous Si₄O₅N₂", "defect": "interstitial C", "method": "These results are calculated by density functional theory, in the hybrid HSE06 unless a key names another functional. The film is modelled by 6 periodic cells, with no surface, which were chosen from 32 for a low energy, a wide gap and few dangling bonds. First learned NEP potentials quenched them from the melt at about 4 K/ps and a chosen density, with springs against gas molecules, and the learned PET-MAD-S 1.6 annealed those. r²SCAN then aged each by keeping whichever of over 100 local disturbances lowered it, and r²SCAN+rVV10 relaxed it to zero stress. Plain r²SCAN then relaxed its atoms once more. Each site is a random hollow of a cell. The film only relaxes about the defect, and isn't melted or annealed with it, so an impurity that was there during growth may be bonded otherwise. The search can move the defect by a bond or more, and to another place at each charge. Our plane-wave PAW DFT code relaxed each charge at fixed volume and spin, first in r²SCAN (500 eV) from distorted starts and from the neighbouring charges' structures, and then in HSE06 (450 eV) from the best of those, at the k-point (¼, ¼, ¼), with Γ too for the band edges. Spin–orbit coupling and zero-point motion are left out. Charged cells have Kumagai and Oba's correction, and vertical levels that of Gake et al., both in our own code, with the film's dielectric constants from perturbation theory in r²SCAN, at Γ in one to three of its cells.", "known_error": "In our tests, mostly on vacancies, H and main-group guests in oxides and nitrides, a site's thermodynamic level in HSE06 moved by 0.05 eV in VASP at the same structures (root mean square), by 0.2 in a cell four times as large, and by 0.2 with 60% more starts, which moved a mean of six sites by 0.1. Most hardly moved, and a few by 1 eV or more. Those starts moved HSE06's vertical levels by 0.4 eV, and formation energies in both HSE06 and r²SCAN by 0.2, apart from two sites in Si₃N₄. Where we compared them, HSE06's gaps of such cells lay from about 1.5 eV under measured ones (SiO₂ and AlN) to about 1 over (Nb₂O₅), so whether a level near an edge is in a real film's gap isn't settled.", "check_against_measurements": "We found no measured level of an identified defect in an amorphous nitride. In HSE06, eleven vertical levels in amorphous oxides were 0.9 eV from measured absorption, photoemission and detrapping energies (root mean square), which misses our bar of 0.6, though an absorption also has the attraction that these leave out. The error in a change was 1.2 eV, against 2.1 for predicting none. HSE06's thermodynamic levels in two silicate glasses failed against redox potentials in melts: under 80% of pairs were in order, and changes were worse than predicting none. A melt compensates each charge and these cells don't, and the errors follow the defect's charge, by about 1 eV for each unit.", "warnings": ["Some of these results are doubtful; see the notes after them."], "definitions": "A level is the Fermi level at which two relaxed charges are equal in energy, whatever barrier lies between them. A vertical level keeps the atoms of its first charge, and has no attraction between electron and hole. Each method's edges are its own highest filled and lowest empty levels of the same cell with nothing added. They can be tail states, and they and the film's own traps can lie on the miscoordinated atoms that a fast quench leaves. U is the level at which a charge gains an electron less that at which it loses one. It is given only at sites where every carrier is on or beside the defect, and the spin on the C changes in both steps with no bond between anions made or broken, so its mean needn't be the difference of the mean levels. A carrier counts as spread if under about half of it lies in a sphere of 15 atoms' volume. So small a cell can't hold a shallow, hydrogen-like state. A state with no unpaired electron is spin-restricted. Each method has its own state of each charge, which is the lowest that it found, except that one with a spread carrier has to be 0.7 eV lower to count, and one with a carrier trapped elsewhere 0.5 eV. Charges that weren't tried can be lower, as the film itself can trap further carriers. A bond is any contact within 0.45 Å of the covalent radii's sum that no third atom bridges at over 80°. Formation energies have the Fermi level at the method's own valence edge, and exchange atoms with graphite. They leave out what the glass itself gained, where undoing the defect shows a gain. If the C held all the change, its formal valence would be the charge. An atom's spin or share is that in its Voronoi cell.", "charges_tried": ["+2", "+1", "0", "−1", "−2"], "charges_left_out_as_too_large_for_the_cell": ["+4", "+3", "−3", "−4"], "site": "4 of 6", "place_angstrom": [6.71, 2.19, 7.24], "the_host_cells_atoms_by_number_of_bonds_in_r2scan": {"N": {"3": 20}, "O": {"2": 50}, "Si": {"4": 40}}, "structure_before_relaxing_made_from_the_r2scan_host": {"lattice_angstrom": [[11.634, 0.081, 0.13], [0.072, 10.887, 0.218], [0.131, 0.229, 11.407]], "positions_angstrom": {"N1": [5.5, 7.4, 11.11], "N2": [5.78, 10.94, 4.86], "N3": [0.69, 7.97, 0.64], "N4": [2.12, 9.98, 9.23], "N5": [9.8, 7.62, 12.07], "N6": [10.91, 5.09, 2.33], "N7": [3.94, 0.5, 9.6], "N8": [4.57, 8.75, 9.26], "N9": [9.28, 4.69, 0.34], "N10": [4.95, 4.87, 10.03], "N11": [6.13, 4.45, 7.3], "N12": [11.59, 7.49, 3.46], "N13": [0.51, 0.34, 4.69], "N14": [11.84, 6.14, 11.01], "N15": [1.89, 5.86, 1.93], "N16": [-0.2, 3.01, 0.3], "N17": [7.74, 4.02, 9.64], "N18": [2.92, 6.78, 10.64], "N19": [6.68, 0.52, 10.71], "N20": [10.61, 3.16, 5.19], "O21": [3.92, 6.02, 3.93], "O22": [7.98, 4.08, 4.97], "O23": [8.92, 4.46, 7.3], "O24": [6.73, 4.95, 0.52], "O25": [9.63, 2.28, 8.35], "O26": [8.79, 9.92, 0.2], "O27": [10.57, 6.12, 5.68], "O28": [1.85, 9.17, 4.85], "O29": [2.54, 2.8, 7.56], "O30": [9.46, 2.97, 2.76], "O31": [3.2, 11.35, 3.69], "O32": [6.92, 0.56, 2.13], "O33": [2.06, 4.56, 9.42], "O34": [8.93, 7.74, 4.4], "O35": [6.54, 7.03, 8.44], "O36": [5.43, 2.13, 3.46], "O37": [8.08, 1.61, 4.38], "O38": [3.67, 5.8, 7.96], "O39": [4.35, 5.2, 1.32], "O40": [0.36, 2.37, 2.86], "O41": [11.3, 8.68, 9.73], "O42": [5.16, 6.63, 6.15], "O43": [5.59, 2.44, 9.02], "O44": [0.9, 9.08, 7.18], "O45": [1.57, 0.88, 11.17], "O46": [10.46, 4.46, 9.43], "O47": [3.73, 4.32, 5.83], "O48": [0.88, 5.04, 4.41], "O49": [5.04, 1.81, 0.3], "O50": [1.63, 2.74, 5.1], "O51": [3.3, 9.46, 11.58], "O52": [7.85, 8.63, 2.26], "O53": [4.09, 7.69, 2.33], "O54": [0.49, 4.34, 7.08], "O55": [3.92, 1.74, 5.64], "O56": [10.64, 1.11, 10.55], "O57": [4.25, 10.2, 7.05], "O58": [8.82, 10.91, 9.17], "O59": [4.41, 8.71, 4.84], "O60": [7.68, 6.39, 6.2], "O61": [1.29, 9.88, 2.48], "O62": [11.31, 11.01, 8.44], "O63": [7.36, 8.97, 9.81], "O64": [6.49, 8.84, 6.5], "O65": [10.79, 8.93, 5.56], "O66": [0.68, 2.49, 9.22], "O67": [7.64, 2.49, 0.63], "O68": [10.43, 9.51, 2.14], "O69": [8.31, 6.04, 2.57], "O70": [6.32, 7.25, 3.83], "Si71": [7.95, 4.17, 11.35], "Si72": [6.58, 1.28, 0.72], "Si73": [6.5, 7.27, 6.83], "Si74": [11.42, 4.7, 5.72], "Si75": [4.72, 7.48, 3.86], "Si76": [5.26, 1.36, 10.18], "Si77": [3.51, 6.12, 2.35], "Si78": [9.15, 8.89, 1.35], "Si79": [1.83, 10.48, 3.87], "Si80": [2.94, 2.93, 6.01], "Si81": [4.4, 1.12, 4.25], "Si82": [6.09, 8.05, 9.62], "Si83": [3.78, 10.1, 8.61], "Si84": [0.57, 9.61, 8.66], "Si85": [5.26, 9.67, 5.84], "Si86": [7.92, 10.36, 10.37], "Si87": [3.96, 8.17, 10.79], "Si88": [9.54, 5.86, 1.53], "Si89": [7.63, 4.78, 6.4], "Si90": [11.87, 8.76, 2.27], "Si91": [5.44, 5.73, 11.47], "Si92": [0.53, 9.64, 5.71], "Si93": [7.81, 7.39, 3.3], "Si94": [6.11, 3.98, 9.0], "Si95": [10.92, 4.71, 10.96], "Si96": [0.54, 5.82, 3.02], "Si97": [-0.7, 3.27, 1.98], "Si98": [10.08, 0.9, 9.03], "Si99": [10.47, 7.53, 4.8], "Si100": [3.39, 5.48, 9.53], "Si101": [2.67, 10.72, 10.69], "Si102": [0.36, 1.9, 10.71], "Si103": [11.21, 7.77, 11.09], "Si104": [0.3, 2.05, 4.48], "Si105": [6.72, 1.08, 3.67], "Si106": [1.36, 3.61, 8.29], "Si107": [9.04, 2.97, 4.35], "Si108": [9.17, 3.78, 8.72], "Si109": [1.47, 6.44, 0.34], "Si110": [4.63, 5.24, 6.79], "C111": [6.71, 2.19, 7.24]}}, "gap_in_hse06_ev": 5.61, "gap_in_r2scan_ev": 4.63, "levels": [{"charges": "+2/+1", "above_valence_edge_in_hse06_ev": 1.56, "below_conduction_edge_in_hse06_ev": 4.05, "above_valence_edge_in_r2scan_ev": 0.85, "notes_on_hse06": ["Here the spin changes on the atoms beside the C, and hardly on the C itself."]}, {"charges": "+1/0", "above_valence_edge_in_hse06_ev": 1.99, "below_conduction_edge_in_hse06_ev": 3.62, "above_valence_edge_in_r2scan_ev": 1.34, "notes_on_hse06": ["Here the spin changes on the atoms beside the C, and hardly on the C itself."]}, {"charges": "0/−1", "above_valence_edge_in_hse06_ev": 3.73, "below_conduction_edge_in_hse06_ev": 1.87, "above_valence_edge_in_r2scan_ev": 3.06}, {"charges": "−1/−2", "above_valence_edge_in_hse06_ev": 4.83, "below_conduction_edge_in_hse06_ev": 0.77, "above_valence_edge_in_r2scan_ev": 4.21}], "vertical_levels": [{"from_charge": "+2", "to_charge": "+1", "above_valence_edge_in_hse06_ev": 3.43, "below_conduction_edge_in_hse06_ev": 2.17}, {"from_charge": "+1", "to_charge": "+2", "above_valence_edge_in_hse06_ev": -0.24, "below_conduction_edge_in_hse06_ev": 5.85, "notes_on_hse06": ["Here it lies within the valence band."]}, {"from_charge": "+1", "to_charge": "0", "above_valence_edge_in_hse06_ev": 4.96, "below_conduction_edge_in_hse06_ev": 0.64}, {"from_charge": "0", "to_charge": "+1", "above_valence_edge_in_hse06_ev": 0.45, "below_conduction_edge_in_hse06_ev": 5.16}, {"from_charge": "0", "to_charge": "−1", "above_valence_edge_in_hse06_ev": 5.3, "below_conduction_edge_in_hse06_ev": 0.31}, {"from_charge": "−1", "to_charge": "0", "above_valence_edge_in_hse06_ev": 2.15, "below_conduction_edge_in_hse06_ev": 3.45}, {"from_charge": "−1", "to_charge": "−2", "above_valence_edge_in_hse06_ev": 6.23, "below_conduction_edge_in_hse06_ev": -0.63, "notes_on_hse06": ["Here it lies within the conduction band."]}, {"from_charge": "−2", "to_charge": "−1", "above_valence_edge_in_hse06_ev": 2.64, "below_conduction_edge_in_hse06_ev": 2.97}], "u_by_charge_in_hse06_ev": {"−1": 1.1}, "states_in_hse06": [{"charge": "+2", "unpaired_electrons": 0, "carriers": "on or beside the defect", "lowest_of_the_charges_tried_at_fermi_levels": "below 1.56 eV", "formation_energy_in_r2scan_ev": 0.99, "correction_included_in_hse06_ev": 1.31, "bonds_of_the_added_C": "N at 1.15, Si at 1.87 Å", "other_minima": [{"uncorrected_energy_over_this_in_hse06_ev": 0.19, "unpaired_electrons": 0}], "unpaired_electrons_tried_in_either_method": [0, 2], "starts": {"HSE06": 2, "r²SCAN": 24}, "largest_force_ev_per_angstrom": 0.015, "relaxed_positions_of_atoms_that_moved_over_0.15_angstrom": {"N2": [5.79, 11.11, 4.96], "N11": [5.56, 4.37, 6.53], "N12": [11.46, 7.53, 3.42], "N13": [0.68, 0.25, 4.65], "N19": [6.67, 0.36, 10.89], "N20": [10.68, 2.91, 5.19], "O21": [3.96, 6.18, 4.02], "O22": [8.52, 4.4, 4.82], "O23": [9.0, 4.77, 7.35], "O25": [9.65, 2.4, 8.18], "O26": [8.96, 9.77, -0.15], "O27": [10.1, 6.41, 5.57], "O30": [9.6, 2.82, 2.75], "O32": [7.1, 0.52, 2.27], "O33": [2.17, 4.43, 9.48], "O34": [8.78, 8.17, 4.22], "O36": [5.46, 2.14, 3.31], "O37": [8.02, 1.84, 4.49], "O39": [4.4, 5.32, 1.45], "O42": [5.02, 6.84, 6.18], "O43": [5.63, 2.32, 9.32], "O45": [1.41, 0.74, 11.21], "O47": [3.13, 4.61, 5.82], "O48": [0.67, 5.17, 4.59], "O49": [5.03, 1.61, 0.52], "O50": [1.43, 2.83, 5.21], "O52": [7.79, 8.67, 1.91], "O53": [3.97, 7.8, 2.36], "O54": [0.56, 4.19, 7.18], "O55": [3.87, 2.04, 5.35], "O56": [10.48, 1.27, 10.47], "O58": [8.6, 11.17, 9.08], "O59": [4.44, 8.9, 4.83], "O60": [7.56, 6.52, 6.08], "O62": [11.16, 10.95, 8.48], "O63": [7.28, 9.04, 9.59], "O65": [10.76, 9.07, 5.5], "O66": [0.77, 2.35, 9.24], "O68": [10.41, 9.52, 1.98], "O69": [8.38, 6.19, 2.6], "O70": [6.29, 7.45, 3.7], "Si72": [6.61, 1.17, 0.86], "Si74": [11.85, 4.09, 5.74], "Si75": [4.71, 7.68, 3.83], "Si76": [5.23, 1.17, 10.41], "Si78": [9.18, 8.86, 1.13], "Si79": [1.94, 10.34, 3.82], "Si85": [5.26, 9.82, 5.91], "Si89": [8.8, 5.52, 5.95], "Si93": [7.76, 7.6, 3.12], "Si94": [6.14, 3.83, 9.41], "Si98": [9.97, 1.0, 8.94], "Si99": [10.27, 7.79, 4.67], "Si104": [0.29, 1.84, 4.35], "Si106": [1.48, 3.47, 8.38], "Si110": [4.16, 5.57, 6.57], "C111": [5.99, 4.11, 7.57]}}, {"charge": "+1", "unpaired_electrons": 1, "carriers": "on or beside the defect", "lowest_of_the_charges_tried_at_fermi_levels": "above 1.56 eV and below 1.99 eV", "formation_energy_in_r2scan_ev": 1.83, "correction_included_in_hse06_ev": 0.29, "bonds_of_the_added_C": "N at 1.23, Si at 1.88, Si at 1.88 Å", "atoms_with_most_spin": [{"atom": "N11", "spin": 0.75, "from_the_added_atom_angstrom": 1.2, "bonds": "C at 1.23 Å"}], "unpaired_electrons_tried_in_either_method": [1], "starts": {"HSE06": 1, "r²SCAN": 24}, "largest_force_ev_per_angstrom": 0.024, "relaxed_positions_of_atoms_that_moved_over_0.15_angstrom": {"N11": [6.36, 3.52, 6.56], "N12": [11.46, 7.54, 3.4], "N13": [0.75, 0.27, 4.62], "N19": [6.67, 0.39, 10.87], "N20": [10.76, 2.9, 5.18], "O22": [8.63, 4.41, 4.77], "O23": [9.18, 4.77, 7.3], "O25": [9.64, 2.39, 8.17], "O26": [8.94, 9.79, -0.13], "O27": [10.16, 6.44, 5.54], "O28": [1.87, 9.01, 4.76], "O29": [2.67, 2.68, 7.57], "O30": [9.66, 2.78, 2.75], "O31": [3.33, 11.17, 3.56], "O32": [7.11, 0.58, 2.25], "O33": [2.17, 4.41, 9.51], "O34": [8.78, 8.17, 4.2], "O37": [8.08, 1.82, 4.47], "O38": [3.53, 5.94, 8.06], "O39": [4.38, 5.32, 1.43], "O40": [0.56, 2.39, 2.81], "O43": [5.62, 2.38, 9.33], "O45": [1.42, 0.75, 11.19], "O47": [3.47, 4.46, 5.85], "O48": [0.72, 5.18, 4.57], "O49": [5.03, 1.63, 0.53], "O50": [1.52, 2.86, 5.2], "O52": [7.77, 8.66, 1.92], "O53": [3.98, 7.81, 2.39], "O54": [0.63, 4.21, 7.17], "O55": [3.79, 1.78, 5.39], "O56": [10.49, 1.26, 10.46], "O58": [8.62, 11.14, 9.06], "O60": [7.67, 6.52, 6.12], "O63": [7.28, 9.04, 9.61], "O65": [10.78, 9.12, 5.45], "O66": [0.76, 2.35, 9.22], "O68": [10.38, 9.52, 1.98], "O69": [8.37, 6.18, 2.59], "O70": [6.29, 7.41, 3.72], "Si74": [11.93, 4.1, 5.73], "Si76": [5.23, 1.23, 10.39], "Si78": [9.16, 8.86, 1.13], "Si79": [1.97, 10.32, 3.77], "Si89": [8.88, 5.51, 5.93], "Si93": [7.74, 7.58, 3.12], "Si94": [6.07, 3.91, 9.22], "Si98": [9.97, 0.99, 8.92], "Si99": [10.29, 7.81, 4.65], "Si104": [0.39, 1.87, 4.34], "Si106": [1.51, 3.47, 8.38], "Si107": [9.22, 2.98, 4.31], "Si110": [4.39, 5.36, 6.83], "C111": [5.75, 4.2, 7.39]}}, {"charge": "0", "unpaired_electrons": 0, "carriers": "on or beside the defect", "lowest_of_the_charges_tried_at_fermi_levels": "above 1.99 eV and below 3.73 eV", "formation_energy_in_r2scan_ev": 3.18, "bonds_of_the_added_C": "N at 1.27, Si at 1.85, Si at 1.87 Å", "unpaired_electrons_tried_in_either_method": [0, 2], "starts": {"HSE06": 1, "r²SCAN": 33}, "largest_force_ev_per_angstrom": 0.029, "relaxed_positions_of_atoms_that_moved_over_0.15_angstrom": {"N11": [6.41, 4.25, 6.41], "N19": [6.65, 0.4, 10.82], "O22": [8.41, 4.33, 4.65], "O23": [9.07, 4.52, 7.2], "O30": [9.59, 2.82, 2.65], "O38": [3.42, 6.13, 8.07], "O43": [5.63, 2.38, 9.22], "O47": [3.29, 4.59, 5.87], "O49": [5.03, 1.7, 0.43], "O55": [4.06, 2.03, 5.6], "Si76": [5.24, 1.26, 10.31], "Si89": [7.93, 4.84, 6.1], "Si94": [6.01, 3.94, 9.18], "Si107": [9.18, 2.97, 4.22], "Si110": [4.23, 5.44, 6.85], "C111": [5.65, 4.37, 7.42]}}, {"charge": "−1", "unpaired_electrons": 1, "carriers": "on or beside the defect", "lowest_of_the_charges_tried_at_fermi_levels": "above 3.73 eV and below 4.83 eV", "formation_energy_in_r2scan_ev": 6.23, "correction_included_in_hse06_ev": 0.24, "bonds_of_the_added_C": "N at 1.41, Si at 1.83, Si at 1.84 Å", "atoms_with_most_spin": [{"atom": "C111", "spin": 0.55}, {"atom": "N11", "spin": 0.24, "from_the_added_atom_angstrom": 1.4, "bonds": "C at 1.41, Si at 1.77, Si at 1.89 Å"}], "unpaired_electrons_tried_in_either_method": [1, 3], "starts": {"HSE06": 1, "r²SCAN": 27}, "largest_force_ev_per_angstrom": 0.033, "relaxed_positions_of_atoms_that_moved_over_0.15_angstrom": {"N5": [9.82, 7.53, 11.91], "N7": [3.9, 0.38, 9.76], "N8": [4.37, 8.63, 9.22], "N9": [9.28, 4.6, 0.49], "N10": [5.0, 4.84, 10.3], "N11": [7.86, 4.5, 7.36], "N12": [11.42, 7.6, 3.33], "N13": [0.74, 0.35, 4.55], "N15": [1.81, 5.89, 2.1], "N17": [7.74, 3.8, 9.91], "N18": [2.89, 6.64, 10.72], "N19": [6.71, 0.6, 10.88], "N20": [10.82, 2.91, 5.19], "O21": [3.92, 6.08, 4.07], "O22": [8.53, 4.3, 4.79], "O23": [10.18, 4.9, 6.82], "O24": [6.8, 5.14, 0.62], "O25": [9.62, 2.46, 8.15], "O26": [8.91, 9.76, -0.25], "O27": [9.9, 6.43, 5.07], "O28": [1.81, 9.05, 4.7], "O29": [2.74, 2.55, 7.55], "O30": [9.69, 2.76, 2.76], "O31": [3.35, 11.13, 3.52], "O32": [7.05, 0.47, 2.26], "O33": [2.28, 4.32, 9.5], "O34": [8.73, 8.47, 4.04], "O38": [3.89, 5.64, 8.07], "O39": [4.37, 5.4, 1.5], "O40": [0.6, 2.49, 2.77], "O41": [11.34, 8.56, 9.59], "O42": [5.37, 6.55, 6.2], "O43": [5.4, 2.42, 9.31], "O44": [0.87, 9.21, 7.07], "O45": [1.38, 0.77, 11.18], "O46": [10.24, 4.53, 9.42], "O47": [4.03, 4.17, 5.95], "O48": [0.59, 5.23, 4.69], "O49": [4.91, 1.59, 0.58], "O50": [1.78, 2.88, 5.05], "O51": [3.13, 9.35, 11.57], "O52": [7.71, 8.65, 1.76], "O53": [3.9, 7.83, 2.53], "O54": [0.86, 4.17, 7.15], "O55": [3.87, 1.6, 5.47], "O56": [10.46, 1.28, 10.43], "O57": [4.29, 10.32, 7.17], "O58": [8.57, 11.22, 9.02], "O59": [4.4, 8.71, 5.07], "O60": [7.95, 6.78, 6.28], "O62": [11.12, 10.98, 8.45], "O63": [7.03, 9.28, 9.62], "O64": [6.48, 8.89, 6.7], "O65": [10.74, 9.13, 5.41], "O67": [7.37, 2.63, 1.0], "O68": [10.37, 9.53, 1.83], "O69": [8.4, 6.29, 2.61], "O70": [6.27, 7.47, 3.7], "Si71": [7.91, 4.17, 11.56], "Si72": [6.52, 1.26, 0.94], "Si73": [6.62, 7.3, 6.94], "Si74": [11.48, 4.37, 5.99], "Si75": [4.68, 7.56, 3.99], "Si76": [5.17, 1.27, 10.42], "Si77": [3.43, 6.22, 2.51], "Si78": [9.13, 8.84, 1.02], "Si79": [1.92, 10.36, 3.72], "Si80": [3.09, 2.87, 6.0], "Si81": [4.46, 0.99, 4.14], "Si85": [5.3, 9.72, 6.0], "Si86": [7.83, 10.51, 10.24], "Si89": [8.82, 5.41, 6.01], "Si90": [11.8, 8.76, 2.1], "Si91": [5.47, 5.84, 11.62], "Si92": [0.56, 9.67, 5.56], "Si93": [7.71, 7.69, 3.06], "Si94": [6.12, 3.88, 9.33], "Si96": [0.39, 5.89, 3.19], "Si98": [9.93, 1.07, 8.89], "Si99": [10.17, 7.89, 4.52], "Si100": [3.51, 5.37, 9.63], "Si101": [2.54, 10.64, 10.72], "Si103": [11.24, 7.66, 10.96], "Si104": [0.55, 2.05, 4.36], "Si106": [1.63, 3.4, 8.34], "Si107": [9.26, 2.93, 4.34], "Si108": [8.93, 3.88, 8.62], "Si109": [1.42, 6.32, 0.42], "Si110": [4.94, 5.14, 6.89], "C111": [6.48, 4.42, 7.62]}}, {"charge": "−2", "unpaired_electrons": 0, "carriers": "on or beside the defect", "lowest_of_the_charges_tried_at_fermi_levels": "above 4.83 eV", "formation_energy_in_r2scan_ev": 10.45, "correction_included_in_hse06_ev": 1.1, "bonds_of_the_added_C": "N at 1.49, Si at 1.80, Si at 1.84, Si at 2.15 Å", "other_minima": [{"uncorrected_energy_over_this_in_hse06_ev": 0.13, "unpaired_electrons": 0}], "unpaired_electrons_tried_in_either_method": [0, 2], "starts": {"HSE06": 2, "r²SCAN": 32}, "largest_force_ev_per_angstrom": 0.026, "relaxed_positions_of_atoms_that_moved_over_0.15_angstrom": {"N1": [5.42, 7.63, 11.21], "N2": [5.94, 10.77, 4.95], "N4": [2.08, 10.14, 9.18], "N5": [9.81, 7.57, 11.93], "N7": [4.0, 0.45, 9.74], "N8": [4.35, 8.64, 9.22], "N10": [4.99, 5.0, 10.28], "N11": [7.9, 4.45, 7.31], "N12": [11.4, 7.59, 3.34], "N13": [0.77, 0.29, 4.54], "N15": [1.82, 5.92, 2.09], "N17": [7.71, 3.91, 9.89], "N19": [6.8, 0.86, 10.81], "N20": [10.84, 2.86, 5.16], "O21": [3.88, 5.87, 4.1], "O22": [8.57, 4.27, 4.74], "O23": [10.22, 4.83, 6.79], "O24": [6.81, 5.29, 0.58], "O25": [9.63, 2.47, 8.22], "O26": [8.81, 9.79, -0.16], "O27": [9.93, 6.4, 5.11], "O28": [1.8, 8.97, 4.72], "O29": [2.71, 2.47, 7.56], "O30": [9.7, 2.74, 2.74], "O31": [3.39, 11.01, 3.54], "O33": [2.31, 4.36, 9.45], "O34": [8.72, 8.45, 4.09], "O35": [6.74, 7.16, 8.77], "O36": [5.47, 1.94, 3.51], "O38": [3.88, 5.67, 7.99], "O39": [4.36, 5.45, 1.48], "O40": [0.61, 2.45, 2.74], "O42": [5.27, 6.49, 5.99], "O43": [5.39, 2.63, 9.23], "O44": [0.91, 9.2, 7.1], "O46": [10.24, 4.56, 9.41], "O47": [4.01, 4.04, 5.93], "O48": [0.61, 5.18, 4.65], "O49": [4.91, 1.72, 0.52], "O50": [1.79, 2.8, 5.02], "O51": [3.14, 9.43, 11.57], "O52": [7.69, 8.62, 1.84], "O53": [3.93, 7.77, 2.79], "O54": [0.91, 4.16, 7.1], "O55": [3.83, 1.44, 5.52], "O56": [10.53, 1.23, 10.45], "O57": [4.43, 10.32, 7.2], "O58": [8.68, 11.16, 9.02], "O59": [4.39, 8.66, 5.16], "O60": [7.92, 6.69, 6.24], "O63": [6.85, 9.53, 9.67], "O64": [6.41, 8.6, 6.81], "O65": [10.74, 9.09, 5.46], "O67": [7.32, 2.8, 1.05], "O68": [10.36, 9.54, 1.87], "O69": [8.43, 6.27, 2.64], "Si71": [7.88, 4.29, 11.53], "Si72": [6.51, 1.41, 0.92], "Si73": [6.59, 6.93, 7.12], "Si74": [11.51, 4.32, 5.95], "Si75": [4.72, 7.32, 4.29], "Si76": [5.23, 1.46, 10.34], "Si77": [3.44, 6.23, 2.57], "Si78": [9.09, 8.85, 1.08], "Si79": [1.96, 10.27, 3.74], "Si80": [3.08, 2.74, 6.01], "Si81": [4.5, 0.83, 4.22], "Si82": [5.96, 8.22, 9.67], "Si85": [5.38, 9.56, 6.07], "Si86": [7.83, 10.62, 10.27], "Si89": [8.84, 5.35, 6.02], "Si90": [11.79, 8.76, 2.12], "Si91": [5.45, 5.97, 11.63], "Si93": [7.69, 7.64, 3.14], "Si94": [6.12, 4.12, 9.26], "Si96": [0.4, 5.89, 3.18], "Si98": [10.0, 1.07, 8.9], "Si99": [10.17, 7.86, 4.56], "Si104": [0.56, 1.98, 4.33], "Si105": [6.83, 0.99, 3.78], "Si106": [1.64, 3.41, 8.32], "Si107": [9.28, 2.89, 4.32], "Si108": [8.92, 3.91, 8.6], "Si110": [4.9, 5.08, 6.8], "C111": [6.49, 4.84, 7.6]}}], "notes_on_the_results": {"warnings": ["HSE06 often shares a hole between two O in silica, as at five of our six sites of Al there, where spin resonance finds it on one."]}}